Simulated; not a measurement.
{"material": "monolayer HfSe₂ on Pt(111)", "family": "contacts to monolayer semiconductors", "design": {"channel": "HfSe2", "contact": "Pt", "face": null}, "system": "monolayer HfSe₂ on Pt(111)", "channel": "HfSe₂", "contact": "Pt", "contact_structure": "fcc", "contact_face": "(111)", "method": "One unstrained sheet on a slab of the contact, relaxed in r²SCAN+rVV10 by our DFT code, with 0.1 eV of Gaussian smearing, from a structure that the learned potential PET-MAD had chosen and relaxed. The free sheet's HSE06 band edges, with spin–orbit shifts from r²SCAN in VASP, are placed by the electrostatic potential at the sheet's innermost atoms. The values are the cells' weighted mean.", "check_against_measurements": {"summary": "Against published spectra of 18 monolayers on clean conductors (such as those of Bruix et al.), hole barriers were 0.20 eV off (root mean square, and 0.64 at worst), and the change from one channel to another 0.13 eV off, while three monolayer transistors' electron barriers (Xing et al. and Liu et al.) were 0.16 to 0.63 eV under the calculated ones. The change from one contact to another is much less sure: in those spectra it was 0.23 eV off, no better than predicting no change (0.20), and in devices, mostly of thicker flakes that were calculated as one sheet, it was 0.34 eV off against 0.42, a gain that rests on one laboratory's series, with only 5 of 14 large calculated changes measured at half their size or more. One more measured contact gave no result, as its relaxation didn't settle. A later comparison, with one spectrum each of MoSSe, WSSe, PtTe₂, phosphorene, arsenene and PbI₂ (such as that of Sakano et al.), was worse: their hole barriers were 0.38 eV off (0.73 for phosphorene), and a change of channel 0.41 eV, against 0.73 for predicting none. Beyond those, only the dichalcogenides of Mo and W, PtSe₂, InSe and GaSe were compared. The other properties, the metallic compounds and most of the other contacts weren't.", "properties": {"electron barrier": {"bar": "missed, with an error of 0.23 eV in a change of contact in spectra, against 0.20 for predicting no change, though it met the bar in devices and, over all the spectra, for a change of channel", "least_change_taken_as_resolved": "0.45 eV"}, "hole barrier": {"bar": "missed, with an error of 0.23 eV in a change of contact in spectra, against 0.20 for predicting no change, though it met the bar in devices and, over all the spectra, for a change of channel", "least_change_taken_as_resolved": "0.45 eV"}}, "failed": {"a barrier's change between two contacts, against spectra": "an error in a change of 0.23 eV, against a bar of 0.40 and 0.20 for predicting no change, though it beat that against devices"}}, "limits": "This is an ideal, clean and static contact to an undoped sheet, unlike a metal that is evaporated straight onto one. The free sheet's edges are moved rigidly, which leaves out the contact's screening of the gap and the mixing of their states. Barriers read from transistors can be far lower. Only pure Fe, Co and Ni have spin, and no charge density wave is looked for, though a contact's free top layer can relax into one. The sheet can shift one thin slab's work function by up to about 0.3 eV.", "caution": "Some of these results are doubtful; see the notes after them.", "definitions": "The electron barrier is the sheet's conduction edge less the Fermi level, and the hole barrier the Fermi level less its valence edge. The spacing is between the two facing planes of atoms. The work of separation parts the two without letting either relax.", "free_sheet": {"structure": "1T", "lattice_A": [3.754, 3.754], "ionisation_energy_eV": 5.908, "electron_affinity_eV": 4.772}, "values": {"electron_barrier_eV": 0.451, "hole_barrier_eV": 0.685, "work_function_of_slab_underside_eV": 5.852, "vacuum_level_change_on_adding_sheet_eV": -0.826, "rigid_work_of_separation_J_per_m2": 0.938, "spacing_between_outer_planes_A": 2.503}, "cells": [{"contact_thickness": "4 planes", "contact_strains": [-0.0073, -0.0073], "area_A2": 85.45, "weight": 0.5, "values": {"electron_barrier_eV": 0.443, "hole_barrier_eV": 0.693, "work_function_of_slab_underside_eV": 5.861, "vacuum_level_change_on_adding_sheet_eV": -0.839, "rigid_work_of_separation_J_per_m2": 0.918, "spacing_between_outer_planes_A": 2.517}, "largest_force_eV_per_A": 0.013, "structure_from_learned_potential": {"cell_A": [[-1.877, 9.754, 0.0], [-7.509, -6.503, 0.0], [0.0, 0.0, 26.679]], "symbols": ["Hf", "Se", "Se", "Hf", "Se", "Se", "Hf", "Se", "Se", "Hf", "Se", "Se", "Hf", "Se", "Se", "Hf", "Se", "Se", "Hf", "Se", "Se", "Pt", "Pt", "Pt", "Pt", "Pt", "Pt", "Pt", "Pt", "Pt", "Pt", "Pt", "Pt", "Pt", "Pt", "Pt", "Pt", "Pt", "Pt", "Pt", "Pt", "Pt", "Pt", "Pt", "Pt", "Pt", "Pt", "Pt", "Pt", "Pt", "Pt", "Pt", "Pt", "Pt", "Pt", "Pt", "Pt", "Pt", "Pt", "Pt", "Pt", "Pt", "Pt", "Pt", "Pt", "Pt", "Pt", "Pt", "Pt", "Pt", "Pt", "Pt", "Pt"], "positions_A": [[-8.234, 2.9, 18.174], [-8.193, 5.136, 19.572], [-6.386, 3.887, 16.478], [-10.122, 6.15, 18.036], [-10.112, 8.286, 19.678], [-8.305, 7.324, 16.478], [-6.355, 6.16, 17.912], [-6.318, 8.265, 19.573], [-4.37, 7.267, 16.477], [-8.238, 9.416, 18.176], [-8.193, 11.596, 19.678], [-6.423, 10.471, 16.502], [-2.592, 6.161, 18.174], [-2.632, 8.351, 19.678], [-0.722, 7.242, 16.578], [-4.479, 9.426, 18.035], [-4.476, 11.578, 19.591], [-2.545, 10.448, 16.5], [-6.34, 12.658, 18.038], [-6.425, 14.832, 19.573], [-4.464, 13.816, 16.501], [-0.03, 0.01, 14.005], [-1.145, 2.494, 13.901], [-2.744, 0.24, 13.901], [-4.322, -2.011, 13.897], [-5.913, -4.248, 13.897], [-2.302, 4.961, 14.002], [-3.896, 2.753, 13.902], [-5.452, 0.518, 14.009], [-7.033, -1.764, 14.002], [-3.489, 7.47, 14.003], [-5.058, 5.246, 13.896], [-6.65, 3.035, 14.002], [-8.226, 0.746, 14.022], [-8.086, 2.334, 11.626], [-7.364, -4.919, 11.626], [-1.444, -0.667, 11.626], [-4.91, 6.836, 11.626], [-6.498, 4.585, 11.626], [-1.011, 4.085, 11.626], [-2.599, 1.834, 11.626], [-4.188, -0.417, 11.626], [-5.776, -2.668, 11.626], [-2.166, 6.586, 11.626], [-3.754, 4.335, 11.626], [-5.343, 2.084, 11.626], [-6.931, -0.167, 11.626], [-6.787, 1.417, 9.334], [-7.942, 3.918, 9.334], [-2.022, 8.17, 9.334], [-3.61, 5.919, 9.334], [-5.198, 3.668, 9.334], [-7.22, -3.335, 9.334], [-1.3, 0.917, 9.334], [-2.888, -1.334, 9.334], [-4.476, -3.585, 9.334], [-8.375, -0.834, 9.334], [-2.455, 3.418, 9.334], [-4.043, 1.167, 9.334], [-5.632, -1.084, 9.334], [-5.487, 0.5, 7.0], [-6.642, 3.001, 7.0], [-8.231, 0.75, 7.0], [-2.31, 5.002, 7.0], [-3.899, 2.751, 7.0], [-5.92, -4.252, 7.0], [0.0, 0.0, 7.0], [-3.466, 7.503, 7.0], [-5.054, 5.252, 7.0], [-7.076, -1.751, 7.0], [-1.155, 2.501, 7.0], [-2.744, 0.25, 7.0], [-4.332, -2.001, 7.0]]}, "structure_after_dft": {"cell_A": [[-1.877, 9.754, 0.0], [-7.509, -6.503, 0.0], [0.0, 0.0, 26.679]], "symbols": ["Hf", "Se", "Se", "Hf", "Se", "Se", "Hf", "Se", "Se", "Hf", "Se", "Se", "Hf", "Se", "Se", "Hf", "Se", "Se", "Hf", "Se", "Se", "Pt", "Pt", "Pt", "Pt", "Pt", "Pt", "Pt", "Pt", "Pt", "Pt", "Pt", "Pt", "Pt", "Pt", "Pt", "Pt", "Pt", "Pt", "Pt", "Pt", "Pt", "Pt", "Pt", "Pt", "Pt", "Pt", "Pt", "Pt", "Pt", "Pt", "Pt", "Pt", "Pt", "Pt", "Pt", "Pt", "Pt", "Pt", "Pt", "Pt", "Pt", "Pt", "Pt", "Pt", "Pt", "Pt", "Pt", "Pt", "Pt", "Pt", "Pt", "Pt"], "positions_A": [[-8.235, 2.897, 18.164], [-8.187, 5.152, 19.516], [-6.404, 3.86, 16.439], [-10.122, 6.146, 17.991], [-10.111, 8.276, 19.644], [-8.323, 7.354, 16.438], [-6.355, 6.161, 17.832], [-6.313, 8.252, 19.516], [-4.338, 7.27, 16.438], [-8.241, 9.421, 18.162], [-8.186, 11.605, 19.645], [-6.442, 10.463, 16.468], [-2.588, 6.164, 18.161], [-2.646, 8.355, 19.645], [-0.723, 7.246, 16.554], [-4.484, 9.431, 17.992], [-4.477, 11.58, 19.543], [-2.527, 10.438, 16.468], [-6.335, 12.661, 17.992], [-6.442, 14.834, 19.516], [-4.464, 13.839, 16.467], [-0.03, 0.018, 13.989], [-1.152, 2.497, 13.907], [-2.747, 0.248, 13.907], [-4.329, -2.005, 13.892], [-5.918, -4.249, 13.893], [-2.312, 4.965, 13.988], [-3.897, 2.754, 13.907], [-5.455, 0.516, 13.989], [-7.041, -1.771, 13.988], [-3.498, 7.482, 13.988], [-5.058, 5.251, 13.892], [-6.643, 3.039, 13.989], [-8.23, 0.748, 14.02], [-8.086, 2.334, 11.626], [-7.364, -4.919, 11.626], [-1.444, -0.667, 11.626], [-4.91, 6.836, 11.626], [-6.498, 4.585, 11.626], [-1.011, 4.085, 11.626], [-2.599, 1.834, 11.626], [-4.188, -0.417, 11.626], [-5.776, -2.668, 11.626], [-2.166, 6.586, 11.626], [-3.754, 4.335, 11.626], [-5.343, 2.084, 11.626], [-6.931, -0.167, 11.626], [-6.787, 1.417, 9.347], [-7.942, 3.918, 9.347], [-2.022, 8.17, 9.347], [-3.61, 5.919, 9.347], [-5.198, 3.668, 9.347], [-7.22, -3.335, 9.347], [-1.3, 0.917, 9.347], [-2.888, -1.334, 9.347], [-4.476, -3.585, 9.347], [-8.375, -0.834, 9.347], [-2.455, 3.418, 9.347], [-4.043, 1.167, 9.347], [-5.632, -1.084, 9.347], [-5.487, 0.5, 7.039], [-6.642, 3.001, 7.039], [-8.231, 0.75, 7.039], [-2.31, 5.002, 7.039], [-3.899, 2.751, 7.039], [-5.92, -4.252, 7.039], [0.0, 0.0, 7.039], [-3.466, 7.503, 7.039], [-5.054, 5.252, 7.039], [-7.076, -1.751, 7.039], [-1.155, 2.501, 7.039], [-2.744, 0.25, 7.039], [-4.332, -2.001, 7.039]]}}, {"contact_thickness": "5 planes", "contact_strains": [-0.0073, -0.0073], "area_A2": 85.45, "weight": 0.5, "values": {"electron_barrier_eV": 0.458, "hole_barrier_eV": 0.678, "work_function_of_slab_underside_eV": 5.843, "vacuum_level_change_on_adding_sheet_eV": -0.814, "rigid_work_of_separation_J_per_m2": 0.958, "spacing_between_outer_planes_A": 2.489}, "largest_force_eV_per_A": 0.013, "structure_from_learned_potential": {"cell_A": [[-1.877, 9.754, 0.0], [-7.509, -6.503, 0.0], [0.0, 0.0, 28.999]], "symbols": ["Hf", "Se", "Se", "Hf", "Se", "Se", "Hf", "Se", "Se", "Hf", "Se", "Se", "Hf", "Se", "Se", "Hf", "Se", "Se", "Hf", "Se", "Se", "Pt", "Pt", "Pt", "Pt", "Pt", "Pt", "Pt", "Pt", "Pt", "Pt", "Pt", "Pt", "Pt", "Pt", "Pt", "Pt", "Pt", "Pt", "Pt", "Pt", "Pt", "Pt", "Pt", "Pt", "Pt", "Pt", "Pt", "Pt", "Pt", "Pt", "Pt", "Pt", "Pt", "Pt", "Pt", "Pt", "Pt", "Pt", "Pt", "Pt", "Pt", "Pt", "Pt", "Pt", "Pt", "Pt", "Pt", "Pt", "Pt", "Pt", "Pt", "Pt", "Pt", "Pt", "Pt", "Pt", "Pt", "Pt", "Pt", "Pt", "Pt", "Pt", "Pt", "Pt", "Pt"], "positions_A": [[-9.817, 0.645, 20.494], [-9.778, 2.884, 21.889], [-7.97, 1.631, 18.797], [-11.707, 3.898, 20.352], [-11.697, 6.031, 21.998], [-9.889, 5.072, 18.796], [-7.94, 3.907, 20.23], [-7.902, 6.01, 21.893], [-5.953, 5.012, 18.798], [-9.822, 7.162, 20.497], [-9.776, 9.342, 21.999], [-8.007, 8.215, 18.823], [-4.178, 3.907, 20.496], [-4.216, 6.097, 21.998], [-2.307, 4.988, 18.899], [-6.062, 7.171, 20.355], [-6.057, 9.324, 21.909], [-4.127, 8.192, 18.82], [-7.923, 10.402, 20.357], [-8.011, 12.577, 21.892], [-6.05, 11.563, 18.82], [0.007, 0.005, 16.217], [-1.112, 2.489, 16.321], [-2.734, 0.244, 16.222], [-4.332, -2.01, 16.222], [-5.91, -4.262, 16.218], [-2.306, 4.998, 16.343], [-3.891, 2.71, 16.322], [-5.484, 0.502, 16.224], [-7.038, -1.732, 16.327], [-3.497, 7.515, 16.325], [-5.078, 5.218, 16.322], [-6.647, 2.995, 16.218], [-8.237, 0.785, 16.322], [-8.086, 2.334, 13.94], [-7.364, -4.919, 13.94], [-1.444, -0.667, 13.94], [-4.91, 6.836, 13.94], [-6.498, 4.585, 13.94], [-1.011, 4.085, 13.94], [-2.599, 1.834, 13.94], [-4.188, -0.417, 13.94], [-5.776, -2.668, 13.94], [-2.166, 6.586, 13.94], [-3.754, 4.335, 13.94], [-5.343, 2.084, 13.94], [-6.931, -0.167, 13.94], [-6.787, 1.417, 11.642], [-7.942, 3.918, 11.642], [-2.022, 8.17, 11.642], [-3.61, 5.919, 11.642], [-5.198, 3.668, 11.642], [-7.22, -3.335, 11.642], [-1.3, 0.917, 11.642], [-2.888, -1.334, 11.642], [-4.476, -3.585, 11.642], [-8.375, -0.834, 11.642], [-2.455, 3.418, 11.642], [-4.043, 1.167, 11.642], [-5.632, -1.084, 11.642], [-5.487, 0.5, 9.339], [-6.642, 3.001, 9.339], [-8.231, 0.75, 9.339], [-2.31, 5.002, 9.339], [-3.899, 2.751, 9.339], [-5.92, -4.252, 9.339], [0.0, 0.0, 9.339], [-3.466, 7.503, 9.339], [-5.054, 5.252, 9.339], [-7.076, -1.751, 9.339], [-1.155, 2.501, 9.339], [-2.744, 0.25, 9.339], [-4.332, -2.001, 9.339], [-4.188, -0.417, 7.0], [-5.343, 2.084, 7.0], [-6.931, -0.167, 7.0], [-1.011, 4.085, 7.0], [-2.599, 1.834, 7.0], [-6.498, 4.585, 7.0], [-8.086, 2.334, 7.0], [-2.166, 6.586, 7.0], [-3.754, 4.335, 7.0], [-5.776, -2.668, 7.0], [-7.364, -4.919, 7.0], [-1.444, -0.667, 7.0], [-4.91, 6.836, 7.0]]}, "structure_after_dft": {"cell_A": [[-1.877, 9.754, 0.0], [-7.509, -6.503, 0.0], [0.0, 0.0, 28.999]], "symbols": ["Hf", "Se", "Se", "Hf", "Se", "Se", "Hf", "Se", "Se", "Hf", "Se", "Se", "Hf", "Se", "Se", "Hf", "Se", "Se", "Hf", "Se", "Se", "Pt", "Pt", "Pt", "Pt", "Pt", "Pt", "Pt", "Pt", "Pt", "Pt", "Pt", "Pt", "Pt", "Pt", "Pt", "Pt", "Pt", "Pt", "Pt", "Pt", "Pt", "Pt", "Pt", "Pt", "Pt", "Pt", "Pt", "Pt", "Pt", "Pt", "Pt", "Pt", "Pt", "Pt", "Pt", "Pt", "Pt", "Pt", "Pt", "Pt", "Pt", "Pt", "Pt", "Pt", "Pt", "Pt", "Pt", "Pt", "Pt", "Pt", "Pt", "Pt", "Pt", "Pt", "Pt", "Pt", "Pt", "Pt", "Pt", "Pt", "Pt", "Pt", "Pt", "Pt", "Pt"], "positions_A": [[-9.815, 0.651, 20.454], [-9.778, 2.901, 21.802], [-7.99, 1.613, 18.724], [-11.712, 3.897, 20.267], [-11.699, 6.025, 21.927], [-9.903, 5.098, 18.723], [-7.94, 3.908, 20.128], [-7.893, 6.004, 21.802], [-5.928, 5.014, 18.724], [-9.823, 7.161, 20.451], [-9.77, 9.348, 21.928], [-8.027, 8.207, 18.747], [-4.181, 3.913, 20.451], [-4.228, 6.105, 21.928], [-2.308, 4.993, 18.843], [-6.064, 7.182, 20.269], [-6.062, 9.328, 21.824], [-4.109, 8.186, 18.748], [-7.92, 10.401, 20.269], [-8.026, 12.575, 21.802], [-6.051, 11.589, 18.747], [0.002, 0.002, 16.201], [-1.12, 2.485, 16.299], [-2.739, 0.248, 16.219], [-4.333, -2.005, 16.22], [-5.916, -4.255, 16.201], [-2.309, 5.0, 16.334], [-3.897, 2.714, 16.303], [-5.487, 0.502, 16.22], [-7.044, -1.734, 16.304], [-3.495, 7.519, 16.304], [-5.082, 5.229, 16.299], [-6.645, 2.999, 16.201], [-8.234, 0.786, 16.3], [-8.086, 2.334, 13.931], [-7.364, -4.919, 13.931], [-1.444, -0.667, 13.931], [-4.91, 6.836, 13.931], [-6.498, 4.585, 13.931], [-1.011, 4.085, 13.931], [-2.599, 1.834, 13.931], [-4.188, -0.417, 13.931], [-5.776, -2.668, 13.931], [-2.166, 6.586, 13.931], [-3.754, 4.335, 13.931], [-5.343, 2.084, 13.931], [-6.931, -0.167, 13.931], [-6.787, 1.417, 11.657], [-7.942, 3.918, 11.657], [-2.022, 8.17, 11.657], [-3.61, 5.919, 11.657], [-5.198, 3.668, 11.657], [-7.22, -3.335, 11.657], [-1.3, 0.917, 11.657], [-2.888, -1.334, 11.657], [-4.476, -3.585, 11.657], [-8.375, -0.834, 11.657], [-2.455, 3.418, 11.657], [-4.043, 1.167, 11.657], [-5.632, -1.084, 11.657], [-5.487, 0.5, 9.38], [-6.642, 3.001, 9.38], [-8.231, 0.75, 9.38], [-2.31, 5.002, 9.38], [-3.899, 2.751, 9.38], [-5.92, -4.252, 9.38], [0.0, 0.0, 9.38], [-3.466, 7.503, 9.38], [-5.054, 5.252, 9.38], [-7.076, -1.751, 9.38], [-1.155, 2.501, 9.38], [-2.744, 0.25, 9.38], [-4.332, -2.001, 9.38], [-4.188, -0.417, 7.065], [-5.343, 2.084, 7.065], [-6.931, -0.167, 7.065], [-1.011, 4.085, 7.065], [-2.599, 1.834, 7.065], [-6.498, 4.585, 7.065], [-8.086, 2.334, 7.065], [-2.166, 6.586, 7.065], [-3.754, 4.335, 7.065], [-5.776, -2.668, 7.065], [-7.364, -4.919, 7.065], [-1.444, -0.667, 7.065], [-4.91, 6.836, 7.065]]}}], "notes_on_the_results": {"known_limit": "For monolayer HfSe₂ on Pt(111), the barriers depend on where in the sheet its HSE06 edges are lined up. If r²SCAN+rVV10's potential is read at the face that is away from the contact, in place of the innermost atoms, the electron barrier is about 0.20 eV lower, and the hole barrier as much higher, which is 18% of the sheet's gap. Which reading is the better is untested here, so that is an uncertainty, and not a correction. Both come from the same runs of our DFT code, and differ because the contact doesn't shift the potential evenly through the sheet.", "notes": ["some of the sheet's atoms lie about a bond's length from the contact's, so mixed states may lie in its gap"]}, "run_times": ["starting structure from the learned potential PET-MAD, 2 runs (73 to 86 atoms): 40 to 45 s each on 16 vCPUs (AMD EPYC).", "r²SCAN+rVV10 relaxation in our DFT code, 2 runs (73 to 86 atoms): 510 to 638 s each on 16 vCPUs (AMD EPYC).", "r²SCAN+rVV10 single point in our DFT code, 2 runs (73 to 86 atoms): 172 to 182 s each on 60 vCPUs (AMD EPYC).", "r²SCAN+rVV10 single points on the whole and its two parts in our DFT code, 2 runs (73 to 86 atoms): 167 to 213 s each on 16 vCPUs (AMD EPYC)."]}